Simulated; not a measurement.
{"formula": "NiSe2", "space_group": "Pa-3", "property": "sound speeds, the Debye temperature, and rough estimates of the thermal conductivity", "method": {"name": "Christoffel's equation for sound, starting from the crystal as relaxed in LAK", "program": "VASP 6.6.1", "in_general": "The elastic constants, from strained cells in the ground state's own method, give the speeds and the Debye temperature. Cahill's model gives the conductivity of a glass, and Slack's formula a rough one for the crystal, with no scattering calculated and the anharmonicity guessed from Poisson's ratio. In our test on 51 measured crystals, with r²SCAN's elastic constants, Slack's was typically off by a factor of 2.6, either way. The ground state's own program gives the stresses. Our own scripts fit the elastic constants to them, and apply the published formulas."}, "caution": "Some of these results are doubtful; see the notes after them.", "values": {"longitudinal_sound_speed_of_a_polycrystal_in_km/s": null, "shear_sound_speed_of_a_polycrystal_in_km/s": null, "Debye_mean_of_the_sound_speeds_in_km/s": null, "highest_sound_speed_in_any_direction_in_km/s": null, "lowest_sound_speed_in_any_direction_in_km/s": null, "acoustic_impedance_of_a_polycrystal_in_MRayl": null, "Debye_temperature_from_the_elastic_constants_in_K": null, "least_lattice_thermal_conductivity_at_300_K_by_Cahill's_model_in_W/(m_K)": null, "lattice_thermal_conductivity_at_300_K_by_Slack's_formula_in_W/(m_K)": null}, "structure": {"cell": {"a": 6.209}, "sites": [["Ni", "4a", 0, 0, 0], ["Se", "8c", 0.3897, 0.3897, 0.3897]], "relaxed_in": "LAK", "starting_structure": "a measured one from the Crystallography Open Database"}, "notes_on_the_results": {"notes": ["Sound, from the elastic constants by VASP's LAK: not settled. A strained cell lies 0.2 meV per atom lower than it would if its stress were linear in the strain, so the stresses give no reliable elastic constants. That can happen where a strain lets an open shell's orbitals or spins settle into another state, or where the crystal is near an instability."]}, "run_times": {"this_calculation": ["The learned potential PET-OMat, finite-difference Hessian to precondition DFT's relaxation, 7 runs (24 atoms): 11 to 14 s each on 4 vCPUs (AMD EPYC), summing to 84 s.", "VASP, LAK relaxation in a fixed cell for the elastic constants, unconverged (24 atoms, 48 k-points, spin-polarised, 26 steps): 2.1 h on 32 vCPUs (AMD EPYC).", "VASP, LAK single point for the elastic constants (24 atoms, 48 k-points, spin-polarised): 17 min on 16 vCPUs (AMD EPYC).", "VASP, LAK relaxation in a fixed cell for the elastic constants, 5 runs (24 atoms, 48 k-points, spin-polarised): from 50 min (10 steps) to 99 min (11 steps) on 32 vCPUs, summing to 6.6 h.", "VASP, LAK relaxation in a fixed cell for the elastic constants (24 atoms, 48 k-points, spin-polarised, 5 steps): 40 min on 16 vCPUs (AMD EPYC).", "Together these used 294 vCPU-hours."]}}